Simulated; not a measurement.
{"formula": "MgAlF6", "space_group": "Fm-3m", "property": "Bader charges", "method": {"name": "r²SCAN, with Bader's analysis of the density", "program": "our DFT code", "known_error": "In our tests on over 100 crystals, our DFT code's and VASP's mean charges of an element differed by 0.01 e in the median, and by about 0.3 e at most, in perchlorates, where our DFT code's match a calculation with all the electrons."}, "notes": ["A Bader charge is not an oxidation state: in a salt it's usually smaller, and in an alloy it also counts how the atoms share the space.", "Our own script averages the atoms' charges, and gives any maximum of the density on a bond between two like atoms of a non-metal or metalloid to those atoms.", "Electrons between the atoms, as in an electride, count as an atom's unless the density has a maximum there.", "The remaining notes are on the crystal's structure and ground state.", "r²SCAN can give a metal moments that are too large, or that the real one lacks, and can choose the wrong order."], "caution": "The crystal's structure or ground state is in some doubt; see the notes after the results.", "values": {"mean_charges_e": {"Mg": 1.81, "Al": 2.65, "F": -0.74}, "mean_basin_volumes_Å3": {"Mg": 4.4, "Al": 2.9, "F": 15.2}}, "structure": {"cell": {"a": 7.504}, "sites": [["Mg", "4a", 0, 0, 0], ["Al", "4b", 0.5, 0.5, 0.5], ["F", "24e", 0.2615, 0, 0]], "relaxed_in": "r²SCAN", "starting_structure": "a calculated one from the Alexandria database"}, "ground_state": {"method": "r²SCAN", "program": "our DFT code", "energy_above_hull_meV_per_atom": 119, "magnetic_order": "ferromagnetic"}, "notes_on_the_results": {"notes": ["The basins leave out 7% of the cell, where the density is under 0.001 electrons per bohr³.", "The remaining notes are on the crystal's structure and ground state.", "The crystal's carriers and moments are those of holes in its anions' p bands. A functional without exact exchange spreads such holes too far, and so can a hybrid on the same symmetric structure. A real crystal would probably trap them, on single anions or in bonds between two, and not be a magnetic metal."]}, "run_times": {"this_property": ["Our DFT code, r²SCAN single point with Bader charges (8 atoms, 1,024 k-points, spin-polarised): 18 s on 4 vCPUs (AMD EPYC)."]}}